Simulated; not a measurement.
{"formula": "MgAu2F8", "space_group": "C2/m", "property": "band gap under pressure", "method": {"name": "r²SCAN+rVV10, from cells of slightly less and more volume with the shape and atoms relaxed, at 0 K", "program": "dft", "known_error": "In our tests of r²SCAN on nine mostly stiff crystals without moments, the gap's dE/d ln V was on average 1.0 eV from the measured one and its dE/dP 7 meV per GPa, though a soft crystal's error per GPa can be many times that."}, "notes": ["Its molecules, chains or layers are only weakly bound to one another, so the modulus, and any slope per GPa, is rough.", "The slopes leave out spin–orbit coupling, which can change them.", "The remaining notes are on the crystal's structure and ground state.", "In our tests on compounds of Rh, Ir, Pd, Pt or Au with oxygen or a halogen, the gap in r²SCAN+rVV10 was typically 30 to 50% narrower than HSE06's, which may itself be too wide."], "caution": "Some of these results are doubtful; see the notes after them.", "values": {"gap_slope_with_pressure_meV_per_GPa": -36.8, "gap_slope_with_log_volume_eV": 1.34, "least_direct_gap_slope_with_log_volume_eV": 1.15, "hydrostatic_bulk_modulus_GPa": 36.5}, "structure": {"cell": {"a": 8.841, "b": 6.432, "c": 5.321, "beta": 102.71}, "sites": [["Mg", "2a", 0, 0, 0], ["Au", "4i", 0.3515, 0, 0.7438], ["F", "4i", 0.1317, 0, 0.7485], ["F", "4i", 0.4323, 0, 0.2565], ["F", "8j", 0.1427, 0.1983, 0.2373]], "relaxed_in": "r²SCAN+rVV10", "starting_structure": "a calculated one from the Alexandria database"}, "ground_state": {"method": "r²SCAN+rVV10", "program": "dft", "energy_above_hull_meV_per_atom": 21, "band_gap_eV": 2.09, "band_gap_with_spin_orbit_eV": 2.01, "magnetic_order": "none"}, "notes_on_the_results": {"notes": ["With 2% less and more volume (steps of 0.02 in ln V), and the shape and atoms relaxed, the pressure changes by +0.81 and −0.65 GPa, which is a bulk modulus of 36.5 GPa. Each 1% of volume changes a by 0.18%, b by 0.17% and c by 0.60%, and the angles too.", "The r²SCAN+rVV10 gap changes by −27 meV when squeezed and by +27 meV when stretched, so dE/d ln V is 1.34 eV and dE/dP is −36.8 meV per GPa.", "The least direct gap changes by −22 meV when squeezed and by +24 meV when stretched, so its dE/d ln V is 1.15 eV and its dE/dP is −31.6 meV per GPa.", "Its elastic constants didn't settle whether the structure is mechanically stable, and these results are for it with its symmetry kept.", "The remaining notes are on the crystal's structure and ground state.", "The crystal lies 21 meV per atom above another structure of this formula, a measured one (COD 1510402) in space group P2_1/c."]}, "run_times": {"this_property": ["r²SCAN+rVV10 relaxation in a fixed cell, 7 runs (11 atoms, 288 k-points): from 6 s (1 step) to 27 s (6 steps) on 16 vCPUs (AMD EPYC), summing to 96 s.", "r²SCAN+rVV10 single point with band energies, 3 runs (11 atoms, 75 k-points, bands at 62 k-points): 15 s each on 4 vCPUs (AMD EPYC), summing to 45 s.", "Together these used 29 vCPU-minutes."]}}